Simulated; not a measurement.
{"formula": "RbCoCl3", "space_group": "P6_3/mmc", "property": "Raman spectrum", "method": {"name": "harmonic modes at Γ, from force constants by displacements in r²SCAN+U+rVV10", "program": "The DFT code, with our own scripts for the modes and their symmetries", "known_error": "In our tests on 11 magnets with a gap, ten of them with a U, half of 62 measured Raman lines were met within 1.2%, and nine in ten within 3.8%."}, "notes": ["Only a few kinds of bond are examined in naming a mode's motion, so it may also stretch others.", "The magnetic order has less symmetry than the atoms, and the modes are averaged over its domains, so any splitting that it causes is left out.", "Scattering by magnons is left out.", "The remaining notes are on the crystal's structure and ground state.", "In our tests on five chlorides and bromides, the gap in r²SCAN with a U was up to 1.5 eV too narrow.", "r²SCAN+U+rVV10 can choose the wrong magnetic order, or give one to a crystal that really has none."], "caution": "Some of these results are doubtful; see the notes after them.", "structure": {"cell": {"a": 6.951, "c": 5.897}, "sites": [["Rb", "2c", "1/3", "2/3", 0.25], ["Co", "2a", 0, 0, 0], ["Cl", "6h", 0.8378, 0.6756, 0.25]], "relaxed_in": "r²SCAN+U+rVV10 (U = 2.3 eV on Co)", "starting_structure": "a calculated one from the Materials Project"}, "values": {"lines_allowed_by_symmetry": 5, "strongest_line_cm-1": null, "strongest_line_percent_of_area": null, "strongest_line_efficiency_1e-9_per_cm_per_sr": null, "total_efficiency_1e-9_per_cm_per_sr": null, "lines": [{"frequency_cm-1": 62, "symmetry": "E2g", "kinetic_energy_and_motion": "Rb 95%"}, {"frequency_cm-1": 123, "symmetry": "E1g", "kinetic_energy_and_motion": "Cl 100%"}, {"frequency_cm-1": 132, "symmetry": "E2g", "kinetic_energy_and_motion": "Cl 95%"}, {"frequency_cm-1": 192, "symmetry": "E2g", "kinetic_energy_and_motion": "Cl 100%; stretches Co–Cl"}, {"frequency_cm-1": 278, "symmetry": "A1g", "kinetic_energy_and_motion": "Cl 100%; stretches Co–Cl"}], "optical_modes_by_where_symmetry_allows_them": {"Raman": "A1g + E1g + 3E2g", "infrared": "2A2u + 3E1u", "neither Raman nor infrared": "A2g + 2B1g + B1u + 2B2u + 2E2u"}}, "ground_state": {"method": "r²SCAN+U+rVV10", "program": "dft", "energy_above_hull_meV_per_atom": 0, "magnetic_order": "antiferromagnetic"}, "notes_on_the_results": {"notes": ["The lines' areas aren't calculated. The DFT code gives a magnet's only in a GGA, and in PBEsol without a U this one has no gap, or almost none.", "In its harmonic spectrum, by frozen waves, a mode at Γ or on the zone's boundary is too soft, beside the calculation's noise, to be sure of its frequency or that it's real."]}, "run_times": {"this_property": ["r²SCAN+U+rVV10 finite-difference Γ-point phonons with their ground state (20 atoms, 36 k-points, spin-polarised): 6.0 min on 16 vCPUs (Intel Xeon).", "PBEsol single point (20 atoms, 24 k-points, spin-polarised): 40 s on 4 vCPUs (Intel Xeon).", "Together these used 98 vCPU-minutes."]}}